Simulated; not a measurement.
{"material": "amorphous SiO₂/largely crystalline HfO₂ with an oxide layer of 75% Tl and 25% Sc", "family": "dipole layers between amorphous silica and largely crystalline hafnia", "design": {"dopant": "Sc", "codopant": "Tl", "share": 75}, "added_cations_1e14_per_cm2": {"Sc": 1.81, "Tl": 5.44}, "method": "Learned potentials made this structure. NEP89 quenched the two films, and PET-MAD relaxed them, and then, with every mass set to 25 u, melted the middle of the stack at 5000 K, held it at 3200 K for 4.5 ps, cooled it to 1400 K in 9 ps and then to 100 K, and relaxed it. r²SCAN at 500 eV (PAW, Γ point, dipole correction) then relaxed it for up to 12 steps, towards 0.12 eV/Å. Atoms tagged 0 stayed where the potentials put them, and those tagged 2 moved as one body. The undoped stacks' and crystalline oxides' values were calculated beforehand in the DFT code, with the same PAW files. A threshold shift is the vacuum step of a blank, which is the same stack with a layer of HfO₂, less this stack's.", "check_against_measurements": "This method missed its check: for six elements, differences between mean shifts were 0.32 V off, where 0.25 was allowed and predicting no change gives 0.44. That supports a large change's direction, and not its size. The other quantities are unchecked. Measured with Sc alone, in other stacks: −0.05 V for a whole film of its oxide, with fixed charge taken out (Adachi et al., ECS Transactions 11(4), 157, 2007). No measured shift was compared for Tl.", "limits": "There is no silicon channel, gate metal or fixed charge, and the layer was put at the interface by hand. The potentials have no explicit long-range electrostatics. PET-MAD's energies favour large dipoles more than r²SCAN's do, so it probably exaggerates differences between layers. The slab's free faces can set its gap. The melt's height is fixed by an assumed volume for each oxide, which the added thickness mostly repeats.", "note": "This is one small glass. Its step scatters from glass to glass by 0.6 to 1.2 V, depending on the layer, so only the mean of many is a prediction. A state's shares are as the DFT code divides it among the atoms, and another division would give other shares.", "zero_of_the_shifts": "The blank only adds HfO₂ to HfO₂, which should shift nothing, yet its vacuum step lies 0.26 ± 0.05 V from that of the stack with no layer, for an unknown cause. So the zero of these shifts is unsure by about that much, and those from the blank were mostly more negative than the measured ones.", "threshold_shift_of_all_cells_V": {"mean": -1.043, "standard_error": 0.072, "cells": 125, "mean_from_the_stack_with_no_layer": -0.776}, "r2SCAN": {"vacuum_step_hafnia_less_silica_eV": -0.483, "slab_gap_eV": 2.994, "highest_filled_state_shares": {"O": 0.84, "Si": 0.0, "Hf": 0.04, "Tl": 0.11, "Sc": 0.0}, "lowest_empty_state_shares": {"O": 0.28, "Si": 0.0, "Hf": 0.02, "Tl": 0.66, "Sc": 0.04}, "threshold_shift_V": -1.346, "largest_force_left_eV_per_angstrom": 0.036, "dopants": {"Sc": {"effective_coordination_number": 4.12, "oxygen_bond_angstrom": 2.021, "share_of_its_oxygens_on_Si": 0.44, "share_of_its_oxygens_on_Hf": 0.78}, "Tl": {"effective_coordination_number": 4.88, "oxygen_bond_angstrom": 2.76, "share_of_its_oxygens_on_Si": 0.47, "share_of_its_oxygens_on_Hf": 0.7}}, "Si_O_Si_bridges": 44, "oxygens_on_one_Si": 9, "O_O_bonds": 0}, "structure_from_the_learned_potentials": {"cell_angstrom": [10.5, 10.5, 29.0], "elements": "O O Si O O Si O O O O Si Si O Si O O Si Si Si O Si O O O Si Si O O O O Si Si O O O O Si O O O O O Si O Si Si O Si O O O O Si O O O O O O O O Si O Si Si Si O O Si O O O O O Hf O O O O O O Hf Hf Hf Hf O Hf Hf O O O O O O O Hf O Hf O O O O O O Hf O Hf Hf O O Hf O Hf O O O O O Hf Hf Hf O O Hf O O O Hf O O O Hf Hf O O Hf O O O O Hf Hf O O Tl Tl O Tl Tl O Sc O O O Tl Tl O Sc", "tags": "10011100110111100111001010010100011010000001010000110001011001111111010121122121211112211111222221211221122211222122111111112222111221221211222211111111111111", "positions_angstrom": [[6.044, 4.201, 13.218], [4.109, 6.675, 7.402], [1.584, 4.051, 7.926], [8.122, 5.883, 13.578], [7.041, 5.601, 11.174], [1.479, 4.066, 11.081], [2.352, 7.379, 5.649], [8.678, 5.124, 7.543], [1.805, 0.134, 9.494], [8.746, 3.38, 9.628], [1.629, 8.667, 6.37], [7.402, 4.863, 12.587], [0.97, 5.544, 11.541], [1.968, 8.961, 9.471], [6.234, 0.463, 11.896], [1.655, 8.47, 7.996], [7.398, 9.168, 8.459], [4.061, 6.811, 12.392], [7.745, 10.448, 11.388], [3.901, 5.342, 13.092], [3.836, 0.393, 6.227], [2.869, 3.189, 7.458], [7.795, 1.278, 19.098], [0.127, 3.354, 7.761], [6.074, 10.221, 16.724], [7.943, 5.652, 6.179], [7.91, 9.407, 5.359], [1.094, 8.087, 10.492], [6.96, 10.434, 7.538], [2.581, 7.474, 12.447], [5.672, 6.67, 7.822], [6.789, 10.482, 5.918], [5.194, 10.15, 5.677], [3.611, 9.132, 9.644], [3.99, 10.406, 13.034], [5.534, 3.272, 6.584], [1.107, 7.125, 11.839], [0.074, 8.82, 5.882], [6.182, 8.06, 8.518], [6.534, 6.389, 6.491], [7.602, 4.289, 5.306], [2.514, 9.981, 5.976], [3.943, 3.288, 6.228], [4.12, 1.135, 10.51], [9.007, 8.393, 6.084], [4.671, 0.969, 12.02], [3.984, 0.674, 7.833], [2.973, 6.073, 6.396], [8.116, 2.613, 7.209], [3.692, 1.853, 5.474], [0.263, 2.972, 11.289], [1.805, 4.232, 9.514], [9.042, 3.619, 8.057], [3.614, 4.779, 5.574], [7.008, 1.477, 5.273], [4.584, 6.558, 10.854], [8.846, 6.849, 5.532], [2.72, 3.534, 11.929], [8.412, 3.61, 12.259], [8.65, 8.45, 7.683], [5.913, 5.393, 8.79], [3.467, 0.259, 9.32], [8.751, 1.224, 11.244], [9.162, 2.811, 11.086], [4.339, 3.894, 12.387], [5.64, 5.391, 10.388], [10.449, 7.573, 12.828], [4.995, 3.989, 10.873], [7.038, 2.917, 6.043], [7.694, 9.704, 9.949], [1.665, 5.462, 7.148], [4.521, 2.302, 12.973], [0.548, 5.997, 23.72], [7.07, 9.289, 19.512], [8.99, 7.641, 14.295], [8.188, 7.738, 21.712], [5.468, 0.742, 21.907], [4.734, 6.107, 20.082], [8.233, 2.486, 23.666], [10.283, 9.005, 15.17], [0.543, 2.497, 23.725], [3.421, 0.802, 14.883], [8.979, 6.329, 17.84], [8.689, 10.058, 18.494], [3.506, 9.641, 18.21], [0.541, 9.499, 23.727], [6.941, 4.237, 23.293], [0.637, 7.642, 19.627], [4.447, 4.51, 17.839], [5.263, 0.736, 17.836], [5.43, 8.851, 17.317], [3.75, 7.571, 18.298], [8.188, 4.235, 21.708], [8.233, 9.483, 23.672], [5.468, 4.242, 21.903], [1.69, 7.748, 23.298], [0.218, 0.745, 21.909], [3.801, 2.654, 18.11], [2.938, 7.754, 21.711], [4.82, 2.298, 19.922], [10.46, 0.509, 17.901], [8.188, 0.734, 21.713], [5.468, 7.746, 21.905], [1.675, 5.931, 20.276], [3.145, 5.725, 18.836], [0.216, 7.747, 21.911], [4.352, 2.493, 22.192], [6.939, 7.738, 23.296], [1.842, 9.23, 19.268], [1.246, 6.527, 17.979], [1.688, 0.747, 23.301], [8.238, 5.982, 23.666], [9.604, 2.492, 22.195], [10.487, 2.452, 20.097], [5.792, 2.491, 23.72], [2.984, 9.499, 23.671], [9.681, 4.411, 17.949], [7.214, 8.295, 14.879], [5.7, 7.731, 19.216], [0.923, 0.667, 19.705], [0.422, 4.352, 19.544], [5.485, 0.058, 15.236], [9.655, 6.064, 19.955], [6.124, 0.672, 19.84], [2.939, 4.245, 21.707], [2.989, 5.997, 23.662], [2.986, 2.5, 23.669], [9.606, 5.991, 22.194], [2.14, 3.789, 18.642], [3.841, 2.307, 16.082], [9.65, 8.164, 18.192], [9.602, 9.494, 22.198], [6.937, 0.737, 23.298], [4.622, 9.58, 19.976], [5.795, 5.991, 23.717], [4.356, 5.994, 22.189], [2.606, 1.03, 18.631], [0.218, 4.242, 21.909], [9.36, 6.406, 15.881], [10.005, 9.658, 20.148], [1.693, 4.245, 23.296], [4.351, 9.495, 22.196], [5.791, 9.49, 23.724], [2.939, 0.751, 21.714], [5.69, 6.448, 15.528], [9.986, 3.903, 15.519], [7.661, 10.316, 16.779], [0.598, 10.437, 12.5], [6.882, 4.092, 19.439], [8.05, 9.444, 12.611], [0.736, 10.361, 16.1], [7.057, 6.637, 18.234], [5.091, 7.726, 13.203], [2.788, 9.908, 16.268], [6.272, 3.107, 15.45], [1.658, 6.974, 15.618], [1.474, 1.051, 14.706], [6.162, 9.308, 13.613]]}, "structure_after_r2SCAN": {"cell_angstrom": [10.5, 10.5, 29.0], "elements": "O O Si O O Si O O O O Si Si O Si O O Si Si Si O Si O O O Si Si O O O O Si Si O O O O Si O O O O O Si O Si Si O Si O O O O Si O O O O O O O O Si O Si Si Si O O Si O O O O O Hf O O O O O O Hf Hf Hf Hf O Hf Hf O O O O O O O Hf O Hf O O O O O O Hf O Hf Hf O O Hf O Hf O O O O O Hf Hf Hf O O Hf O O O Hf O O O Hf Hf O O Hf O O O O Hf Hf O O Tl Tl O Tl Tl O Sc O O O Tl Tl O Sc", "tags": "10011100110111100111001010010100011010000001010000110001011001111111010121122121211112211111222221211221122211222122111111112222111221221211222211111111111111", "positions_angstrom": [[6.152, 4.238, 13.18], [4.109, 6.675, 7.402], [1.584, 4.051, 7.926], [8.208, 5.97, 13.559], [7.15, 5.62, 11.136], [1.583, 4.077, 11.08], [2.352, 7.379, 5.649], [8.678, 5.124, 7.543], [1.856, 0.135, 9.506], [8.782, 3.41, 9.634], [1.629, 8.667, 6.37], [7.516, 4.925, 12.574], [1.098, 5.549, 11.564], [2.025, 8.965, 9.453], [6.389, 0.565, 11.812], [1.655, 8.47, 7.996], [7.398, 9.168, 8.459], [4.177, 6.824, 12.418], [7.874, 10.499, 11.334], [3.987, 5.347, 13.098], [3.836, 0.393, 6.227], [2.869, 3.189, 7.458], [8.261, 1.416, 18.941], [0.127, 3.354, 7.761], [6.514, 10.353, 16.566], [7.943, 5.652, 6.179], [7.91, 9.407, 5.359], [1.189, 8.061, 10.462], [6.96, 10.434, 7.538], [2.702, 7.503, 12.422], [5.672, 6.67, 7.822], [6.789, 10.482, 5.918], [5.194, 10.15, 5.677], [3.666, 9.132, 9.61], [4.216, 10.393, 12.983], [5.534, 3.272, 6.584], [1.236, 7.133, 11.814], [0.074, 8.82, 5.882], [6.182, 8.06, 8.518], [6.534, 6.389, 6.491], [7.602, 4.289, 5.306], [2.514, 9.981, 5.976], [3.943, 3.288, 6.228], [4.204, 1.137, 10.484], [9.007, 8.393, 6.084], [4.82, 0.99, 11.968], [3.984, 0.674, 7.833], [2.973, 6.073, 6.396], [8.116, 2.613, 7.209], [3.692, 1.853, 5.474], [0.357, 3.001, 11.278], [1.848, 4.254, 9.501], [9.042, 3.619, 8.057], [3.614, 4.779, 5.574], [7.008, 1.477, 5.273], [4.69, 6.572, 10.878], [8.846, 6.849, 5.532], [2.833, 3.536, 11.908], [8.528, 3.661, 12.262], [8.65, 8.45, 7.683], [5.913, 5.393, 8.79], [3.511, 0.26, 9.324], [8.888, 1.261, 11.205], [9.257, 2.856, 11.08], [4.452, 3.915, 12.387], [5.728, 5.404, 10.394], [10.56, 7.602, 12.758], [5.095, 3.996, 10.87], [7.038, 2.917, 6.043], [7.76, 9.729, 9.916], [1.665, 5.462, 7.148], [4.634, 2.308, 12.945], [1.067, 6.133, 23.562], [7.542, 9.431, 19.363], [9.196, 7.726, 14.257], [8.707, 7.874, 21.553], [5.987, 0.879, 21.748], [5.22, 6.236, 19.929], [8.752, 2.622, 23.508], [10.543, 9.137, 15.016], [1.062, 2.633, 23.567], [3.753, 0.936, 14.79], [9.418, 6.457, 17.737], [9.13, 10.194, 18.342], [3.959, 9.773, 18.064], [1.06, 9.636, 23.568], [7.459, 4.374, 23.135], [1.098, 7.791, 19.471], [4.916, 4.633, 17.704], [5.719, 0.877, 17.687], [5.875, 8.998, 17.198], [4.21, 7.698, 18.158], [8.707, 4.371, 21.55], [8.752, 9.619, 23.514], [5.986, 4.379, 21.745], [2.209, 7.884, 23.139], [0.737, 0.881, 21.751], [4.248, 2.79, 17.987], [3.457, 7.89, 21.552], [5.304, 2.452, 19.777], [10.908, 0.643, 17.762], [8.707, 0.87, 21.555], [5.986, 7.882, 21.747], [2.152, 6.075, 20.126], [3.611, 5.859, 18.708], [0.735, 7.883, 21.752], [4.871, 2.629, 22.034], [7.458, 7.874, 23.138], [2.312, 9.366, 19.136], [1.701, 6.671, 17.832], [2.207, 0.884, 23.142], [8.756, 6.118, 23.508], [10.122, 2.628, 22.037], [10.965, 2.584, 19.94], [6.31, 2.627, 23.562], [3.503, 9.635, 23.513], [10.154, 4.543, 17.806], [7.423, 8.399, 14.838], [6.15, 7.883, 19.091], [1.386, 0.796, 19.556], [0.89, 4.482, 19.397], [5.841, 0.194, 15.112], [10.134, 6.207, 19.803], [6.587, 0.813, 19.678], [3.458, 4.382, 21.549], [3.508, 6.134, 23.503], [3.505, 2.637, 23.511], [10.124, 6.128, 22.036], [2.598, 3.925, 18.494], [4.238, 2.431, 15.966], [10.113, 8.298, 18.016], [10.12, 9.63, 22.04], [7.456, 0.874, 23.14], [5.093, 9.719, 19.824], [6.314, 6.127, 23.559], [4.875, 6.13, 22.031], [3.068, 1.165, 18.5], [0.736, 4.378, 21.751], [9.712, 6.502, 15.759], [10.471, 9.784, 19.985], [2.212, 4.381, 23.137], [4.87, 9.631, 22.038], [6.309, 9.627, 23.566], [3.458, 0.888, 21.556], [5.961, 6.507, 15.542], [10.416, 3.98, 15.418], [8.102, 10.464, 16.614], [0.763, 10.488, 12.54], [7.33, 4.25, 19.299], [8.186, 9.487, 12.538], [1.093, 10.42, 15.988], [7.5, 6.782, 18.101], [5.212, 7.725, 13.233], [3.152, 10.005, 16.151], [6.654, 3.195, 15.41], [2.004, 7.108, 15.476], [1.804, 1.173, 14.638], [6.33, 9.327, 13.548]]}, "run_times": ["melt and quench of 2 cells with the learned potential PET-MAD, 64 runs (158 atoms): 2,250 to 5,019 s each on 4 vCPUs (AMD EPYC, Intel Xeon).", "r²SCAN relaxation, 125 runs (158 atoms): 89 to 966 s each on 16 vCPUs (AMD EPYC, Intel Xeon).", "HSE06 single point, 4 runs (158 atoms): 521 to 695 s each on 16 vCPUs (AMD EPYC, Intel Xeon)."]}